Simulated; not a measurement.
{"material": "Mo(110) on B-ended TaB₂(0001) (aluminium diboride structure)", "family": "metal films on ceramics with which they would react", "design": {"metal": "Mo(110)", "substrate": "TaB2(0001):B"}, "interface": "Mo(110) on B-ended TaB₂(0001) (aluminium diboride structure)", "metal_structure": "bcc", "model": "A clean film on a clean face, at 0 K. It is strained to a common cell with at least six of its atoms to a layer, and never to a smaller one or a multiple of that, even where the two lattices match, so it usually meets the face at many different sites. The work of adhesion is the work to part them, or twice the metal's surface energy if that is less. The contact angle follows from it by the Young–Dupré equation.", "method": "r²SCAN+rVV10 with PAW at 450 eV, in the DFT code. The learned potential PET-MAD searched for the face's reconstruction and the film's placing, and DFT relaxed the lowest that it found, with the ceramic's lower half held and the film's outer layers rigid. There is no dipole correction. Each material's crystal and surface energy, and an insulator's band edges, were calculated once beforehand, and aren't among this design's timed runs.", "check_against_measurements": {"summary": "This method failed its check. On 45 pairs that would react, changes in the work of adhesion were 1.3 J/m² from those of liquid drops, mostly read at second hand, where 0.45 was allowed and predicting none gives 0.94. Under half of the large changes had the right sign. The drops' works were divided by 0.78, for temperature. A real drop lies on the products of its reaction, while this film lies on the unreacted crystal. The angle was not scored, and the height and any barrier are unchecked.", "properties": {}}, "work_of_adhesion_J_per_m2": 4.81, "work_to_part_J_per_m2": 4.81, "work_to_part_before_sides_relax_J_per_m2": 5.41, "work_to_part_by_PET_MAD_J_per_m2": 4.01, "given_back_as_sides_relax_J_per_m2": {"film": 0.43, "ceramic": 0.16}, "contact_angle_degrees": 65, "metal_surface_energy_J_per_m2": 3.37, "ceramic_surface_energy_mean_of_both_faces_J_per_m2": 2.98, "first_layer_above_highest_ceramic_atom_angstrom": 1.9, "first_layer_to_nearest_ceramic_atom": {"Mo–B": {"least_angstrom": 2.23, "mean_angstrom": 2.3, "film_atoms": 6, "film_atoms_near_the_least": 6, "near_means_within_angstrom": 0.35}, "Mo–Ta": {"least_angstrom": 3.18, "mean_angstrom": 3.89, "film_atoms": 6, "film_atoms_near_the_least": 1, "near_means_within_angstrom": 0.35}}, "in_the_top_angstrom_of_a_cell_of_the_bare_face": "2 B", "area_angstrom2": 41.2, "film_principal_strains": [0.002, -0.0182], "angle_as_laid_between_film_shortest_in_plane_bond_and_face_shortest_repeat_degrees": 19.1, "k_mesh": [5, 3, 1], "structure_relaxed_by_PET_MAD": {"cell_angstrom": [[4.629, 2.673, 0.0], [-6.172, 5.346, 0.0], [0.0, 0.0, 27.94]], "elements": ["B", "B", "B", "B", "B", "B", "B", "B", "B", "B", "Ta", "Ta", "Ta", "Ta", "Ta", "B", "B", "B", "B", "B", "B", "B", "B", "B", "B", "Ta", "Ta", "Ta", "Ta", "Ta", "B", "B", "B", "B", "B", "B", "B", "B", "B", "B", "Ta", "Ta", "Ta", "Ta", "Ta", "Mo", "Mo", "Mo", "Mo", "Mo", "Mo", "Mo", "Mo", "Mo", "Mo", "Mo", "Mo", "Mo", "Mo", "Mo", "Mo", "Mo", "Mo", "Mo", "Mo", "Mo", "Mo", "Mo", "Mo"], "positions_angstrom": [[-3.162, 3.594, 13.687], [3.098, 3.588, 13.683], [-0.032, 3.545, 13.676], [-1.487, 6.273, 13.682], [1.558, 0.832, 13.724], [-1.579, 4.451, 13.823], [0.004, 1.764, 13.647], [1.487, 4.49, 13.756], [-4.636, 4.472, 13.488], [3.135, 1.766, 13.662], [-3.069, 5.342, 11.964], [-1.546, 2.677, 11.986], [-0.002, 5.33, 11.978], [-0.016, 0.008, 11.951], [1.552, 2.671, 12.021], [-3.089, 3.559, 10.329], [3.078, 3.568, 10.331], [0.002, 3.558, 10.337], [-1.54, 6.237, 10.32], [1.546, 0.901, 10.34], [-1.543, 4.452, 10.324], [0.001, 1.79, 10.336], [1.542, 4.445, 10.34], [-4.626, 4.455, 10.324], [3.081, 1.787, 10.328], [-3.086, 5.346, 8.665], [-1.543, 2.673, 8.665], [0.0, 5.346, 8.665], [0.0, 0.0, 8.665], [1.543, 2.673, 8.665], [-3.087, 3.563, 7.003], [3.085, 3.563, 7.003], [-0.001, 3.563, 7.003], [-1.544, 6.236, 7.003], [1.542, 0.89, 7.003], [-1.542, 4.455, 7.002], [0.001, 1.782, 7.002], [1.544, 4.455, 7.002], [-4.629, 4.455, 7.002], [3.087, 1.782, 7.002], [-3.086, 5.345, 5.5], [-1.543, 2.673, 5.5], [-0.0, 5.345, 5.5], [4.629, 2.673, 5.5], [1.543, 2.673, 5.5], [2.015, 5.608, 15.803], [4.053, 3.816, 15.814], [-0.07, 7.347, 15.687], [4.29, 6.96, 15.851], [6.279, 5.259, 15.263], [2.24, 8.707, 15.743], [2.09, 7.152, 18.009], [4.215, 5.362, 17.941], [6.245, 3.6, 17.921], [-0.197, 5.812, 18.009], [1.868, 4.007, 17.97], [3.899, 2.242, 17.932], [1.987, 5.588, 20.217], [4.044, 3.806, 20.217], [-0.071, 7.37, 20.217], [4.302, 6.924, 20.217], [6.359, 5.142, 20.217], [2.244, 8.706, 20.217], [2.116, 7.147, 22.44], [4.173, 5.365, 22.44], [6.23, 3.583, 22.44], [-0.199, 5.811, 22.44], [1.858, 4.029, 22.44], [3.916, 2.247, 22.44]]}, "structure_relaxed_by_DFT": {"cell_angstrom": [[4.629, 2.673, 0.0], [-6.172, 5.346, 0.0], [0.0, 0.0, 27.94]], "elements": ["B", "B", "B", "B", "B", "B", "B", "B", "B", "B", "Ta", "Ta", "Ta", "Ta", "Ta", "B", "B", "B", "B", "B", "B", "B", "B", "B", "B", "Ta", "Ta", "Ta", "Ta", "Ta", "B", "B", "B", "B", "B", "B", "B", "B", "B", "B", "Ta", "Ta", "Ta", "Ta", "Ta", "Mo", "Mo", "Mo", "Mo", "Mo", "Mo", "Mo", "Mo", "Mo", "Mo", "Mo", "Mo", "Mo", "Mo", "Mo", "Mo", "Mo", "Mo", "Mo", "Mo", "Mo", "Mo", "Mo", "Mo"], "positions_angstrom": [[-3.137, 3.583, 13.609], [3.089, 3.591, 13.66], [-0.036, 3.561, 13.622], [-1.494, 6.261, 13.645], [1.566, 0.83, 13.681], [-1.584, 4.456, 13.761], [0.007, 1.762, 13.628], [1.49, 4.5, 13.708], [-4.632, 4.47, 13.47], [3.131, 1.769, 13.621], [-3.08, 5.338, 11.933], [-1.534, 2.674, 11.945], [0.008, 5.335, 11.941], [-0.006, -0.005, 11.916], [1.546, 2.674, 12.004], [-3.089, 3.554, 10.313], [3.079, 3.566, 10.318], [0.004, 3.552, 10.318], [-1.539, 6.236, 10.309], [1.548, 0.9, 10.33], [-1.54, 4.45, 10.318], [0.003, 1.787, 10.319], [1.542, 4.443, 10.328], [-4.624, 4.458, 10.302], [3.085, 1.79, 10.32], [-3.086, 5.346, 8.665], [-1.543, 2.673, 8.665], [0.0, 5.346, 8.665], [0.0, 0.0, 8.665], [1.543, 2.673, 8.665], [-3.087, 3.563, 7.003], [3.085, 3.563, 7.003], [-0.001, 3.563, 7.003], [-1.544, 6.236, 7.003], [1.542, 0.89, 7.003], [-1.542, 4.455, 7.002], [0.001, 1.782, 7.002], [1.544, 4.455, 7.002], [-4.629, 4.455, 7.002], [3.087, 1.782, 7.002], [-3.086, 5.345, 5.5], [-1.543, 2.673, 5.5], [-0.0, 5.345, 5.5], [4.629, 2.673, 5.5], [1.543, 2.673, 5.5], [1.968, 5.656, 15.76], [4.028, 3.844, 15.823], [-0.099, 7.374, 15.688], [4.276, 6.971, 15.808], [6.267, 5.282, 15.18], [2.19, 8.763, 15.717], [2.084, 7.177, 17.961], [4.182, 5.402, 17.908], [6.211, 3.628, 17.907], [-0.225, 5.846, 17.965], [1.846, 4.042, 17.928], [3.867, 2.267, 17.896], [1.966, 5.618, 20.169], [4.023, 3.836, 20.169], [-0.092, 7.4, 20.169], [4.28, 6.955, 20.169], [6.338, 5.173, 20.169], [2.223, 8.736, 20.169], [2.094, 7.177, 22.392], [4.152, 5.395, 22.392], [6.209, 3.614, 22.392], [-0.22, 5.841, 22.392], [1.837, 4.059, 22.392], [3.895, 2.277, 22.392]]}, "notes_on_the_results": {"warnings": ["By PET-MAD's energies of known phases, these two would react, by 0.18 eV an atom. This is their contact before any new phase has grown."]}, "run_times": ["search of a film's placings with PET-MAD (69 atoms): 44 s on 16 vCPUs (AMD EPYC).", "r²SCAN+rVV10 relaxation of a slab, 5 runs (24 to 69 atoms): 25 to 115 s each on 16 vCPUs (AMD EPYC, Intel Xeon)."]}